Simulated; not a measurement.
{"formula": "NbNi2Pd", "space_group": "Pmmn", "property": "Bader charges", "method": {"name": "r²SCAN, with Bader's analysis of the density", "program": "our DFT code", "known_error": "In our tests on over 100 crystals, our DFT code's and VASP's mean charges of an element differed by 0.01 e in the median, and by about 0.3 e at most, in perchlorates, where our DFT code's match a calculation with all the electrons."}, "notes": ["A Bader charge is not an oxidation state: in a salt it's usually smaller, and in an alloy it also counts how the atoms share the space.", "Our own script averages the atoms' charges, and gives any maximum of the density on a bond between two like atoms of a non-metal or metalloid to those atoms.", "Electrons between the atoms, as in an electride, count as an atom's unless the density has a maximum there."], "values": {"mean_charges_e": {"Nb": 1.35, "Ni": -0.32, "Pd": -0.71}, "mean_basin_volumes_Å3": {"Nb": 12.6, "Ni": 12.1, "Pd": 15.8}}, "structure": {"origin_choice": 2, "cell": {"a": 4.353, "b": 5.307, "c": 4.56}, "sites": [["Nb", "2a", 0.25, 0.25, 0.1744], ["Ni", "4e", 0.25, 0.0013, 0.6653], ["Pd", "2b", 0.25, 0.75, 0.1817]], "relaxed_in": "r²SCAN", "starting_structure": "a calculated one from the Alexandria database"}, "ground_state": {"method": "r²SCAN", "program": "our DFT code", "energy_above_hull_meV_per_atom": 58, "magnetic_order": "none"}, "run_times": {"this_property": ["Our DFT code, r²SCAN single point with Bader charges (8 atoms, 864 k-points): 35 s on 4 vCPUs (AMD EPYC)."]}}